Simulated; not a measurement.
{"formula": "La3ZnGe2", "space_group": "Pnma", "property": "Bader charges", "method": {"name": "r²SCAN, with Bader's analysis of the density", "program": "our DFT code", "known_error": "In our tests on over 100 crystals, our DFT code's and VASP's mean charges of an element differed by 0.01 e in the median, and by about 0.3 e at most, in perchlorates, where our DFT code's match a calculation with all the electrons."}, "notes": ["Sites are numbered by element in the order of the structure's list, and are given only where an element's atoms differ by 0.05 e or more.", "A Bader charge is not an oxidation state: in a salt it's usually smaller, and in an alloy it also counts how the atoms share the space.", "Our own script averages the atoms' charges, and gives any maximum of the density on a bond between two like atoms of a non-metal or metalloid to those atoms.", "Electrons between the atoms, as in an electride, count as an atom's unless the density has a maximum there.", "The remaining notes are on the crystal's structure and ground state.", "r²SCAN can give a metal moments that are too large, or that the real one lacks, and can choose the wrong order."], "values": {"mean_charges_e": {"La": 1.25, "Zn": -0.54, "Ge": -1.61}, "charges_of_unlike_sites_e": {"La1": 1.26, "La2": 1.19, "La3": 1.31, "Ge1": -1.72, "Ge2": -1.5}, "mean_basin_volumes_Å3": {"La": 26.4, "Zn": 20.9, "Ge": 31.9}}, "structure": {"cell": {"a": 12.298, "b": 4.369, "c": 12.196}, "sites": [["La", "4c", 0.059, 0.25, 0.1176], ["La", "4c", 0.1953, 0.25, 0.8015], ["La", "4c", 0.3771, 0.25, 0.0652], ["Zn", "4c", 0.1416, 0.25, 0.3559], ["Ge", "4c", 0.3018, 0.25, 0.4952], ["Ge", "4c", 0.4683, 0.25, 0.8221]], "relaxed_in": "r²SCAN", "starting_structure": "a calculated one from the Alexandria database"}, "ground_state": {"method": "r²SCAN", "program": "our DFT code", "energy_above_hull_meV_per_atom": 54, "magnetic_order": "ferromagnetic"}, "run_times": {"this_property": ["Our DFT code, r²SCAN single point with Bader charges (24 atoms, 128 k-points, spin-polarised): 4.8 min on 16 vCPUs (Intel Xeon)."]}}